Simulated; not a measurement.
{"formula": "C10H8O4", "space_group": "P-1", "property": "band gap", "method": {"name": "HSE06, without phonons or spin–orbit coupling, but for the values that name the coupling", "program": "dft", "known_error": ""}, "notes": ["Coordinates of k are in the reciprocal axes of the conventional cell."], "structure": {"cell": {"a": 6.603, "b": 7.027, "c": 9.458, "alpha": 68.36, "beta": 85.39, "gamma": 69.98}, "sites": [["C", "2i", 0.1115, 0.4576, 0.2271], ["C", "2i", 0.1929, 0.2178, 0.268], ["C", "2i", 0.1965, 0.1397, 0.5513], ["C", "2i", 0.2264, 0.0747, 0.4247], ["C", "2i", 0.2395, 0.1307, 0.1564], ["C", "2i", 0.2413, 0.9898, 0.6988], ["C", "2i", 0.2997, 0.8513, 0.4551], ["C", "2i", 0.3175, 0.7645, 0.7238], ["C", "2i", 0.3202, 0.9026, 0.191], ["C", "2i", 0.3421, 0.6975, 0.6012], ["H", "2i", 0.0574, 0.4871, 0.7451], ["H", "2i", 0.1241, 0.5429, 0.1063], ["H", "2i", 0.1413, 0.3109, 0.5348], ["H", "2i", 0.2008, 0.5069, 0.2916], ["H", "2i", 0.2235, 0.2331, 0.037], ["H", "2i", 0.2783, 0.9424, 0.9133], ["H", "2i", 0.3995, 0.5264, 0.6189], ["H", "2i", 0.4508, 0.4763, 0.8726], ["O", "2i", 0.2134, 0.0603, 0.8159], ["O", "2i", 0.3376, 0.7718, 0.3404], ["O", "2i", 0.3644, 0.6238, 0.8685], ["O", "2i", 0.3784, 0.8061, 0.1008]], "relaxed_in": "r²SCAN+rVV10", "starting_structure": "a measured one from the Crystallography Open Database"}, "values": {"band_gap_eV": 2.73, "gap_type": "direct", "valence_top_at": "zone-boundary point k = (0, 0, 0.5)", "conduction_bottom_at": "zone-boundary point k = (0, 0, 0.5)", "least_direct_gap_eV": 2.73, "band_gap_with_spin_orbit_eV": 2.73}, "ground_state": {"method": "r²SCAN+rVV10", "program": "dft", "energy_above_hull_meV_per_atom": 206, "band_gap_eV": 2.01, "magnetic_order": "none"}, "notes_on_the_results": {"notes": ["Spin–orbit coupling doesn't change the gap in r²SCAN on this structure, and so is taken not to change HSE06's.", "The remaining notes are on the crystal's structure and ground state.", "Its volume ends 6% smaller than in the measured structure from which it began. The calculation leaves out thermal and zero-point expansion."]}, "run_times": {"this_property": ["HSE06 single point with band energies (44 atoms, 24 k-points, bands at 4 k-points): 31 s on 16 vCPUs (Intel Xeon).", "r²SCAN single point, 2 runs (44 atoms): 9 s (24 k-points) and 30 s (120 k-points) on 16 vCPUs (Intel Xeon).", "r²SCAN single point with band energies, 2 runs (44 atoms, 24 k-points): 8 s (bands at 7 k-points) and 26 s (bands at 118 k-points) on 16 vCPUs (Intel Xeon).", "r²SCAN+SOC single point with band energies (44 atoms, 24 k-points, with a search for the band edges over many further k-points): 32 s on 16 vCPUs (Intel Xeon).", "Together these used 36 vCPU-minutes.", "Of these, the runs added for a study of the band edges with spin–orbit coupling (methods run: r²SCAN, r²SCAN+SOC) used 28 vCPU-minutes.", "A calculation may also rest on runs that weren't added for it."]}}